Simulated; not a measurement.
{"formula": "Tl2Cu3(SeO3)6", "space_group": "P-1", "property": "band gap", "method": {"name": "HSE06, without phonons or spin–orbit coupling, but for the values that name the coupling", "program": "dft", "known_error": "In our tests on nine magnetic oxides of copper, HSE06's gap was always wider than the measured one, by 1.4 eV on average."}, "notes": ["Whether the gap is direct is judged in the zone of the magnetic cell, which is twice as large as the crystal's primitive cell and folds its bands.", "Excitations within a partly filled d shell can absorb light far below this gap.", "That is with the moments along c, and is only an estimate, since a magnet's band edges may be other states in the two methods.", "The remaining notes are on the crystal's structure and ground state.", "r²SCAN can choose the wrong magnetic order, or give one to a crystal that really has none."], "structure": {"cell": {"a": 4.742, "b": 9.697, "c": 10.106, "alpha": 67.35, "beta": 82.03, "gamma": 79.16}, "sites": [["Tl", "2i", 0.44, 0.3165, 0.6787], ["Cu", "1a", 0, 0, 0], ["Cu", "2i", 0.2065, 0.527, 0.0894], ["Se", "2i", 0.0852, 0.0764, 0.6509], ["Se", "2i", 0.3113, 0.6475, 0.6738], ["Se", "2i", 0.3793, 0.2158, 0.0357], ["O", "2i", 0.0203, 0.9643, 0.8255], ["O", "2i", 0.0731, 0.7462, 0.36], ["O", "2i", 0.104, 0.3609, 0.0388], ["O", "2i", 0.1288, 0.4946, 0.7295], ["O", "2i", 0.2599, 0.1494, 0.9213], ["O", "2i", 0.3725, 0.6937, 0.0964], ["O", "2i", 0.4233, 0.4214, 0.4252], ["O", "2i", 0.4329, 0.1056, 0.6402], ["O", "2i", 0.4829, 0.6244, 0.8192]], "relaxed_in": "r²SCAN", "starting_structure": "a measured one from the Crystallography Open Database"}, "values": {"band_gap_eV": 3.48, "gap_type": "indirect", "least_direct_gap_eV": 3.56, "band_gap_with_spin_orbit_eV": 3.48, "sizes_of_the_largest_moments_within_atomic_spheres_μB": {"Cu": 0.77}}, "ground_state": {"method": "r²SCAN", "program": "dft", "energy_above_hull_meV_per_atom": 0, "band_gap_eV": 1.33, "band_gap_with_spin_orbit_eV": 1.33, "magnetic_order": "antiferromagnetic"}, "notes_on_the_results": {"notes": ["Spin–orbit coupling doesn't change the gap in r²SCAN on this structure, and so is taken not to change HSE06's."]}, "run_times": {"this_property": ["HSE06 single point with band energies (58 atoms, 6 k-points, bands at 3 k-points, spin-polarised): 13 min on 32 vCPUs (AMD EPYC)."]}}